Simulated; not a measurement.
{"formula": "C12H10Cl2N2S2", "space_group": "P2_1/c", "property": "band gap", "method": {"name": "HSE06, without phonons or spin–orbit coupling, but for the values that name the coupling", "program": "dft", "known_error": ""}, "notes": ["Coordinates of k are in the reciprocal axes of the conventional cell."], "structure": {"cell": {"a": 14.436, "b": 4.704, "c": 10.497, "beta": 108.66}, "sites": [["C", "4e", 0.0015, 0.0824, 0.4379], ["C", "4e", 0.1355, 0.7362, 0.2345], ["C", "4e", 0.2222, 0.596, 0.792], ["C", "4e", 0.2843, 0.5935, 0.9224], ["C", "4e", 0.3602, 0.2319, 0.3262], ["C", "4e", 0.364, 0.0945, 0.4427], ["H", "4e", 0.0088, 0.5681, 0.8614], ["H", "4e", 0.0661, 0.2206, 0.4678], ["H", "4e", 0.1173, 0.5874, 0.304], ["H", "4e", 0.2726, 0.7249, 1.0006], ["H", "4e", 0.4216, 0.1267, 0.5369], ["N", "4e", 0.084, 0.74, 0.6112], ["S", "4e", 0.261, 0.1359, 0.1915], ["Cl", "4e", 0.4408, 0.0204, 0.8057]], "relaxed_in": "r²SCAN+rVV10", "starting_structure": "a measured one from the Crystallography Open Database"}, "values": {"band_gap_eV": 3.57, "gap_type": "indirect", "valence_top_at": "zone-boundary point k = (0, 0.5, 0)", "conduction_bottom_at": "Γ", "least_direct_gap_eV": 3.82, "least_direct_gap_at": "zone-boundary point k = (0, 0.5, 0)", "band_gap_with_spin_orbit_eV": 3.57}, "ground_state": {"method": "r²SCAN+rVV10", "program": "dft", "energy_above_hull_meV_per_atom": 361, "band_gap_eV": 2.82, "magnetic_order": "none"}, "notes_on_the_results": {"notes": ["Spin–orbit coupling doesn't change the gap in r²SCAN on this structure, and so is taken not to change HSE06's."]}, "run_times": {"this_property": ["HSE06 single point with band energies (56 atoms, 18 k-points, bands at 6 k-points): 70 s on 32 vCPUs (Intel Xeon).", "r²SCAN single point, 2 runs (56 atoms): 7 s (18 k-points) and 21 s (60 k-points) on 16 vCPUs (Intel Xeon).", "r²SCAN single point with band energies, 2 runs (56 atoms, 18 k-points): 17 s (bands at 34 k-points) and 20 s (bands at 55 k-points) on 16 vCPUs (Intel Xeon).", "r²SCAN+SOC single point with band energies (56 atoms, 18 k-points, with a search for the band edges over many further k-points): 29 s on 16 vCPUs (Intel Xeon).", "Together these used 62 vCPU-minutes.", "Of these, the runs added for a study of the band edges with spin–orbit coupling (methods run: r²SCAN, r²SCAN+SOC) used 25 vCPU-minutes.", "A calculation may also rest on runs that weren't added for it."]}}